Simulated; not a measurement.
{"formula": "Na3Li3CoF8", "space_group": "C2/m", "property": "orbital make-up of the electronic states", "method": {"name": "r²SCAN+U (U = 2.3 eV on Co), with Löwdin's projections of the states", "program": "our DFT code", "known_error": "In our tests on eleven compounds of Cr to Ni, VASP's U, which acts on other orbitals than our DFT code's, gave the d states 1 to 9 points more of the valence edge, in one made the lowest empty state another band's, and moved the d states' centre up by up to 0.4 eV and the anion's p down by up to 0.6 in the five where those were compared, while another choice of orbitals often changes a share by 10 to 60% of itself."}, "notes": ["Our DFT code projects the states on free atoms' orbitals, made orthogonal by Löwdin's method, and our own script averages over energy, so counts and shares are approximate.", "A shell's centre is the mean energy of the middle 80% of its filled states, over all its element's atoms, and its marks are the means around their 10% and 90% points. Its count includes its share of the bonds, so a formally empty shell has one too.", "What a shell has below the lowest energy that is counted, as in the 2s bands of N, O and F, is left out, so its count can be short.", "Energies are from the valence-band top, and states are counted down to −12 eV. A shell may have gaps between its marks, so its centre is a mean and needn't be a level. Weight in a distant band can pull a mark far out, and the centre too.", "The U lowers the filled states of the shell that it acts on and raises the empty ones, so these figures depend on its size.", "The shares of the highest filled and the lowest empty state are means over any states that are degenerate with them. Those within 0.3 eV can differ, since a flatter band nearby can outweigh that state.", "The rest of the states lies in shells that aren't named, such as most elements' outer s, or in no orbital, as between the atoms. Most metals' empty p shells aren't projected on, so their neighbours' counts and shares take in part of that weight.", "The remaining notes are on the crystal's structure and ground state.", "In our tests on five chlorides and bromides, the gap in r²SCAN with a U was up to 1.5 eV too narrow. We have tested no fluoride, whose gap may be several eV too narrow.", "r²SCAN+U can choose the wrong magnetic order, or give one to a crystal that really has none.", "With a U, an order of the d orbitals can distort a crystal far more than it really does."], "caution": "The crystal's structure or ground state is in some doubt; see the notes after the results.", "structure": {"cell": {"a": 10.413, "b": 6.029, "c": 6.235, "beta": 123.63}, "sites": [["Na", "2a", 0, 0, 0], ["Na", "4e", 0.25, 0.25, 0], ["Li", "2d", 0, 0.5, 0.5], ["Li", "4f", 0.25, 0.25, 0.5], ["Co", "2c", 0, 0, 0.5], ["F", "4i", 0.2334, 0, 0.7141], ["F", "4i", 0.2587, 0, 0.2781], ["F", "8j", 0.0097, 0.2446, 0.2865]], "relaxed_in": "r²SCAN+U (U = 2.3 eV on Co)", "starting_structure": "a calculated one from the Alexandria database"}, "values": {"filled_shells": {"Co 3d": {"electrons_per_atom": 7.2, "centre_eV": -2.15, "lower_mark_eV": -5.3, "upper_mark_eV": 0.0}, "F 2p": {"electrons_per_atom": 5.8, "centre_eV": -3.58, "lower_mark_eV": -4.8, "upper_mark_eV": -2.7}}, "shares_within_0.3_eV_of_the_valence_band_top_percent": {"Co 3d": 86, "F 2p": 13}, "shares_within_0.3_eV_of_the_conduction_band_bottom_percent": {"Co 3d": 96, "F 2p": 4, "the rest": 1}, "shares_of_the_highest_filled_state_percent": {"Co 3d": 86, "F 2p": 13}, "shares_of_the_lowest_empty_state_percent": {"Co 3d": 96, "F 2p": 4, "the rest": 1}}, "ground_state": {"method": "r²SCAN+U", "program": "our DFT code", "energy_above_hull_meV_per_atom": 50, "magnetic_order": "antiferromagnetic", "kind_of_order_is_decided_in_this_method": false}, "notes_on_the_results": {"notes": ["The remaining notes are on the crystal's structure and ground state.", "The crystal's structure is within 0.1 Å of space group R-3m.", "The crystal's relaxation began in space group R-3m with 15 atoms in the primitive cell, and didn't keep that symmetry.", "The magnetic order is undecided, since the lowest states are too close to rank with confidence.", "The electrons with a U may settle in several states, and this is the lowest that a search found in this cell."]}, "run_times": {"this_property": ["Our DFT code, r²SCAN+U single point with density of states (30 atoms, 48 k-points, 567-point k-mesh for the density of states, spin-polarised): 2.4 min on 16 vCPUs (Intel Xeon)."]}}